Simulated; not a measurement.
{"formula": "TaS4", "space_group": "C2/c", "property": "surface energy and band edges", "of": {"face": "(0 1 0)", "termination": "S, with 2 S at 0.96 Å beneath it as cut"}, "method": {"name": "r²SCAN+rVV10 on a slab, with HSE06 for the band edges that are marked so", "program": "dft", "known_error": "In our tests on ten faces, ionisation energies were on average 0.4 eV off in HSE06 and 0.8 in r²SCAN, and up to 1.1 and 1.7 too low (MgO), and seven faces' affinities 0.3 and 0.4 eV off on average, and up to 0.9 and 1.2; the surface energy is untested."}, "notes": ["Layers, chains or molecules can stay where the learned potential left them, with forces under the limit, so the outer atoms' moves are unsure.", "The cut breaks no bond between nearest neighbours.", "The slab is bare and stoichiometric. A learned potential (PET-OMat) chose its cut and starting positions, from which r²SCAN+rVV10 relaxed it, with its middle held. A reconstruction may have been missed.", "The values leave out spin–orbit coupling."], "caution": "The crystal's structure or ground state is in some doubt; see the notes after the results.", "structure": {"cell": {"a": 13.275, "b": 10.452, "c": 7.011, "beta": 113.38}, "sites": [["Ta", "8f", 0.1327, 0.2486, 0.3824], ["S", "8f", 0.0094, 0.3474, 0.0191], ["S", "8f", 0.0291, 0.1504, 0.037], ["S", "8f", 0.228, 0.1907, 0.7578], ["S", "8f", 0.2476, 0.0594, 0.5538]], "relaxed_in": "r²SCAN+rVV10", "starting_structure": "a guess, made by putting other elements into another crystal's structure, and relaxing or resizing it with learned potentials", "slab": {"atoms": 80, "thickness_A": 20.9, "surface_cell": {"a": 7.01, "b": 12.31, "gamma": 98.1}}}, "values": {"surface_energy_J_per_m2": 0.16, "ionisation_energy_eV": 4.3, "electron_affinity_eV": 3.65, "ionisation_energy_hse06_eV": 4.53, "electron_affinity_hse06_eV": 3.24, "gap_at_face_eV": 0.65, "tensile_surface_stress_averaged_over_directions_N_per_m": 0.1, "outer_atoms_move_out_from_slab_middle_A": {"S": 0.04}}, "ground_state": {"method": "r²SCAN+rVV10", "program": "dft", "energy_above_hull_meV_per_atom": 67, "magnetic_order": "none"}, "notes_on_the_results": {"notes": ["The remaining notes are on the crystal's structure and ground state.", "Learned potentials relaxed some other structures of this formula and put them higher, and DFT didn't calculate them, so one may still be lower.", "At its size, the gap in r²SCAN+rVV10 is typically 20 to 40% too narrow, by our tests, and can be under half the real one."]}, "run_times": {"this_property": ["The learned potential PET-OMat, first guess at the structure, which DFT may not use (20 atoms): 17 s on 4 vCPUs (AMD EPYC).", "The learned potential PET-OMat, screening and relaxations of candidate slabs, 3 runs (at most 128 atoms): from 1.8 min (1 face) to 7.5 min (13 faces) on 16 vCPUs (AMD EPYC), summing to 12 min.", "r²SCAN+rVV10 relaxation in a fixed cell, 6 runs (cell with vacuum): from 33 s (40 atoms, 9 k-points, 7 steps) to 84 s (120 atoms, 6 k-points, 4 steps) on 16 vCPUs (AMD EPYC), summing to 5.2 min.", "r²SCAN+rVV10 single point, 12 runs: from 12 s (20 atoms, 84 k-points) to 66 s (120 atoms, 9 k-points, cell with vacuum) on 16 vCPUs (AMD EPYC), summing to 5.6 min.", "r²SCAN+rVV10 single point with band energies, 4 runs: from 7 s (20 atoms, 45 k-points, bands at 1 k-point) to 2.6 min (120 atoms, 9 k-points, bands at 12 k-points, cell with vacuum) on 16 vCPUs (AMD EPYC), summing to 5.0 min.", "r²SCAN+rVV10 single point with band energies (20 atoms, 36 k-points, bands at 1 k-point): 18 s on 4 vCPUs (AMD EPYC).", "HSE06 single point with band energies (20 atoms, 36 k-points, bands at 5 k-points): 28 s on 32 vCPUs (AMD EPYC).", "HSE06 single point, 3 runs (cell with vacuum): from 59 s (40 atoms, 4 k-points) to 4.2 min (80 atoms, 4 k-points) on 16 vCPUs (AMD EPYC), summing to 7.5 min.", "Together these used 9.8 vCPU-hours.", "These runs were for 3 cuts of its faces together."]}}